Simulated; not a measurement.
{"material": "amorphous Ti₀.₈Ga₀.₂O₁.₆₃N₀.₁₈ on 4H-SiC", "family": "amorphous insulators on GaN and silicon carbide", "design": {"channel": "4H-SiC", "host": "Ti", "guest": "Ga", "share": 0.2, "nitrogen": 0.1}, "what": "one periodic stack of amorphous Ti₀.₈Ga₀.₂O₁.₆₃N₀.₁₈ and 4H-SiC(0001), with two interfaces", "formula": "Ga7Ti28C120H24N7O68Si120", "method": "Quenched from the melt with the learned potential PET-MAD, and partly relaxed in r²SCAN with the channel's inner planes held. The barriers use this stack's line-up, HSE06 edges for the channel, and dielectric-dependent PBE0 edges for the vibrating glass. The channel is two mirrored halves, whose backs are capped with hydrogen and face each other across a gap.", "check_against_measurements": {"summary": "Barriers for holes were compared with 18 photoemission values from three groups, mostly of simple oxides on GaN. A change of insulator within one group's values was 0.63 eV off, against 1.03 eV for predicting no change, but among the metal oxides alone it was hardly better than predicting no change. Barriers for electrons failed the same check (1.6 eV off, no better than no change), and oxynitrides, the interface's own dipole and the other properties are unchecked.", "properties": {"barrier for holes": {"bar": "missed, with an error in a change of 0.63 eV, where 0.5 was allowed and predicting no change gives 1.03", "least_change_taken_as_resolved": "0.65 eV"}}, "failed": {"barrier for electrons": "an error in a change of 1.63 eV, against a bar of 0.50 and 1.60 for predicting no change"}}, "known_limit": "Against 12 measured cases on GaN and SiC, ten of this method's conduction edges were within about 0.8 eV, as often high as low. MgO's was about 3 eV too low, and that of an oxide of Al and Ti 1.5 eV too high. So a change in the barrier for electrons between insulators was no better than predicting none.", "caveats": ["By our own rule, a cell is partly crystallised if its cations' strongest Bragg peak is over half a perfect crystal's. Glassy ones have 0.15 to 0.4 of it, and some lie between.", "The hybrid's gaps of these glasses can miss those of real films by about 2 eV either way. Silica's is 9.9 eV against a measured 8.9 (Afanas'ev and Stesmans, 2000), and MgO's barriers on GaN are 2.3 eV for holes and 0.1 for electrons, against a measured 1.2 and 2.8 (Supardan and colleagues, 2019)."], "quench_ps": 14.1, "partly_crystallised": false, "strongest_bragg_peak_of_the_cations": 0.257, "barriers_ev": {"electrons": -0.209, "holes": 1.372}, "r2scan_gap_at_one_k_point_ev": 1.39, "largest_force_left_ev_angstrom": 0.115, "structure_from_learned_potential": {"lattice_angstrom": [[9.228, 5.328, 0.0], [-9.228, 5.328, 0.0], [0.0, 0.0, 44.506]], "sites_fractional": [["Si", 0.0003, 0.5028, 0.6161], ["Si", 0.1681, 0.8349, 0.6154], ["Si", 0.9964, 0.0009, 0.6155], ["Si", 0.1671, 0.3366, 0.6158], ["Si", 0.334, 0.6679, 0.6148], ["Si", 0.3324, 0.1719, 0.6161], ["Si", 0.5002, 0.5044, 0.6154], ["Si", 0.6673, 0.8345, 0.6149], ["Si", 0.4994, 0.0009, 0.6154], ["Si", 0.6669, 0.3373, 0.6159], ["Si", 0.8373, 0.6714, 0.6168], ["Si", 0.8291, 0.1665, 0.6153], ["C", 0.1673, 0.6677, 0.6013], ["C", 0.3337, 0.0038, 0.6023], ["C", 0.1642, 0.1681, 0.602], ["C", 0.3333, 0.5017, 0.6009], ["C", 0.5005, 0.8345, 0.6012], ["C", 0.5002, 0.337, 0.6019], ["C", 0.6694, 0.6685, 0.6019], ["C", 0.8315, 0.0014, 0.601], ["C", 0.6644, 0.169, 0.6015], ["C", 0.8347, 0.5038, 0.6023], ["C", 0.0018, 0.8363, 0.6018], ["C", 0.9985, 0.3345, 0.6024], ["Si", 0.1666, 0.6666, 0.5591], ["Si", 0.3334, 0.0008, 0.5594], ["Si", 0.1661, 0.1668, 0.5594], ["Si", 0.3333, 0.5002, 0.5589], ["Si", 0.5001, 0.8335, 0.559], ["Si", 0.5, 0.334, 0.5594], ["Si", 0.6673, 0.6668, 0.5593], ["Si", 0.8329, 0.0002, 0.5589], ["Si", 0.666, 0.167, 0.5592], ["Si", 0.8337, 0.5009, 0.5595], ["Si", 0.0002, 0.8336, 0.5593], ["Si", 0.9997, 0.3336, 0.5595], ["C", 0.1667, 0.5, 0.5451], ["C", 0.3333, 0.8333, 0.5451], ["C", 0.1667, 1.0, 0.5451], ["C", 0.3333, 0.3333, 0.5451], ["C", 0.5, 0.6667, 0.5451], ["C", 0.5, 0.1667, 0.5451], ["C", 0.6667, 0.5, 0.5451], ["C", 0.8333, 0.8333, 0.5451], ["C", 0.6667, 1.0, 0.5451], ["C", 0.8333, 0.3333, 0.5451], ["C", 0.0, 0.6667, 0.5451], ["C", 0.0, 0.1667, 0.5451], ["Si", 0.1667, 0.5, 0.5026], ["Si", 0.3333, 0.8333, 0.5026], ["Si", 0.1667, 1.0, 0.5026], ["Si", 0.3333, 0.3333, 0.5026], ["Si", 0.5, 0.6667, 0.5026], ["Si", 0.5, 0.1667, 0.5026], ["Si", 0.6667, 0.5, 0.5026], ["Si", 0.8333, 0.8333, 0.5026], ["Si", 0.6667, 1.0, 0.5026], ["Si", 0.8333, 0.3333, 0.5026], ["Si", 0.0, 0.6667, 0.5026], ["Si", 0.0, 0.1667, 0.5026], ["C", 0.1667, 0.6667, 0.4884], ["C", 0.3333, 0.0, 0.4884], ["C", 0.1667, 0.1667, 0.4884], ["C", 0.3333, 0.5, 0.4884], ["C", 0.5, 0.8333, 0.4884], ["C", 0.5, 0.3333, 0.4884], ["C", 0.6667, 0.6667, 0.4884], ["C", 0.8333, 0.0, 0.4884], ["C", 0.6667, 0.1667, 0.4884], ["C", 0.8333, 0.5, 0.4884], ["C", 0.0, 0.8333, 0.4884], ["C", 0.0, 0.3333, 0.4884], ["Si", 0.1667, 0.6667, 0.446], ["Si", 0.3333, 0.0, 0.446], ["Si", 0.1667, 0.1667, 0.446], ["Si", 0.3333, 0.5, 0.446], ["Si", 0.5, 0.8333, 0.446], ["Si", 0.5, 0.3333, 0.446], ["Si", 0.6667, 0.6667, 0.446], ["Si", 0.8333, 0.0, 0.446], ["Si", 0.6667, 0.1667, 0.446], ["Si", 0.8333, 0.5, 0.446], ["Si", 0.0, 0.8333, 0.446], ["Si", 0.0, 0.3333, 0.446], ["C", 1.0, 0.5, 0.432], ["C", 0.1667, 0.8333, 0.432], ["C", 0.0, 0.0, 0.432], ["C", 0.1667, 0.3333, 0.432], ["C", 0.3333, 0.6667, 0.432], ["C", 0.3333, 0.1667, 0.432], ["C", 0.5, 0.5, 0.432], ["C", 0.6667, 0.8333, 0.432], ["C", 0.5, 1.0, 0.432], ["C", 0.6667, 0.3333, 0.432], ["C", 0.8333, 0.6667, 0.432], ["C", 0.8333, 0.1667, 0.432], ["Si", 1.0, 0.5, 0.3895], ["Si", 0.1667, 0.8333, 0.3895], ["Si", 0.0, 0.0, 0.3895], ["Si", 0.1667, 0.3333, 0.3895], ["Si", 0.3333, 0.6667, 0.3895], ["Si", 0.3333, 0.1667, 0.3895], ["Si", 0.5, 0.5, 0.3895], ["Si", 0.6667, 0.8333, 0.3895], ["Si", 0.5, 1.0, 0.3895], ["Si", 0.6667, 0.3333, 0.3895], ["Si", 0.8333, 0.6667, 0.3895], ["Si", 0.8333, 0.1667, 0.3895], ["C", 0.1667, 0.6667, 0.3753], ["C", 0.3333, 0.0, 0.3753], ["C", 0.1667, 0.1667, 0.3753], ["C", 0.3333, 0.5, 0.3753], ["C", 0.5, 0.8333, 0.3753], ["C", 0.5, 0.3333, 0.3753], ["C", 0.6667, 0.6667, 0.3753], ["C", 0.8333, 0.0, 0.3753], ["C", 0.6667, 0.1667, 0.3753], ["C", 0.8333, 0.5, 0.3753], ["C", 0.0, 0.8333, 0.3753], ["C", 0.0, 0.3333, 0.3753], ["H", 0.1667, 0.6667, 0.3512], ["H", 0.3333, 0.0, 0.3512], ["H", 0.1667, 0.1667, 0.3512], ["H", 0.3333, 0.5, 0.3512], ["H", 0.5, 0.8333, 0.3512], ["H", 0.5, 0.3333, 0.3512], ["H", 0.6667, 0.6667, 0.3512], ["H", 0.8333, 0.0, 0.3512], ["H", 0.6667, 0.1667, 0.3512], ["H", 0.8333, 0.5, 0.3512], ["H", 0.0, 0.8333, 0.3512], ["H", 0.0, 0.3333, 0.3512], ["Si", 0.9974, 0.5029, 0.9999], ["Si", 0.1636, 0.8388, 0.9983], ["Si", 0.9957, 0.9975, 0.9984], ["Si", 0.1631, 0.3339, 0.0006], ["Si", 0.3328, 0.6708, 0.0004], ["Si", 0.3355, 0.1712, 0.9969], ["Si", 0.4977, 0.5006, 0.0012], ["Si", 0.6638, 0.8375, 0.0006], ["Si", 0.4999, 0.002, 0.9997], ["Si", 0.6655, 0.3368, 0.9993], ["Si", 0.8287, 0.6697, 0.9999], ["Si", 0.831, 0.1696, 0.0012], ["C", 0.1655, 0.6711, 0.013], ["C", 0.333, 0.0038, 0.0125], ["C", 0.1651, 0.1659, 0.0121], ["C", 0.3311, 0.5016, 0.0143], ["C", 0.498, 0.8356, 0.0146], ["C", 0.4982, 0.3348, 0.0139], ["C", 0.6622, 0.6689, 0.0143], ["C", 0.8329, 0.0023, 0.0141], ["C", 0.6646, 0.1697, 0.0144], ["C", 0.8313, 0.5033, 0.0137], ["C", 0.9971, 0.8341, 0.0141], ["C", 0.9983, 0.3358, 0.0142], ["Si", 0.1664, 0.6679, 0.0561], ["Si", 0.3332, 0.001, 0.0557], ["Si", 0.1665, 0.166, 0.0557], ["Si", 0.3331, 0.5003, 0.0568], ["Si", 0.4997, 0.8337, 0.0568], ["Si", 0.4994, 0.333, 0.0564], ["Si", 0.6659, 0.667, 0.0567], ["Si", 0.8336, 0.0003, 0.0565], ["Si", 0.666, 0.1672, 0.0566], ["Si", 0.833, 0.5007, 0.0563], ["Si", 0.9997, 0.8335, 0.0563], ["Si", 0.9997, 0.3337, 0.0567], ["C", 0.1667, 0.5, 0.0706], ["C", 0.3333, 0.8333, 0.0706], ["C", 0.1667, 1.0, 0.0706], ["C", 0.3333, 0.3333, 0.0706], ["C", 0.5, 0.6667, 0.0706], ["C", 0.5, 0.1667, 0.0706], ["C", 0.6667, 0.5, 0.0706], ["C", 0.8333, 0.8333, 0.0706], ["C", 0.6667, 1.0, 0.0706], ["C", 0.8333, 0.3333, 0.0706], ["C", 0.0, 0.6667, 0.0706], ["C", 0.0, 0.1667, 0.0706], ["Si", 0.1667, 0.5, 0.1131], ["Si", 0.3333, 0.8333, 0.1131], ["Si", 0.1667, 1.0, 0.1131], ["Si", 0.3333, 0.3333, 0.1131], ["Si", 0.5, 0.6667, 0.1131], ["Si", 0.5, 0.1667, 0.1131], ["Si", 0.6667, 0.5, 0.1131], ["Si", 0.8333, 0.8333, 0.1131], ["Si", 0.6667, 1.0, 0.1131], ["Si", 0.8333, 0.3333, 0.1131], ["Si", 0.0, 0.6667, 0.1131], ["Si", 0.0, 0.1667, 0.1131], ["C", 0.1667, 0.6667, 0.1273], ["C", 0.3333, 0.0, 0.1273], ["C", 0.1667, 0.1667, 0.1273], ["C", 0.3333, 0.5, 0.1273], ["C", 0.5, 0.8333, 0.1273], ["C", 0.5, 0.3333, 0.1273], ["C", 0.6667, 0.6667, 0.1273], ["C", 0.8333, 0.0, 0.1273], ["C", 0.6667, 0.1667, 0.1273], ["C", 0.8333, 0.5, 0.1273], ["C", 0.0, 0.8333, 0.1273], ["C", 0.0, 0.3333, 0.1273], ["Si", 0.1667, 0.6667, 0.1697], ["Si", 0.3333, 0.0, 0.1697], ["Si", 0.1667, 0.1667, 0.1697], ["Si", 0.3333, 0.5, 0.1697], ["Si", 0.5, 0.8333, 0.1697], ["Si", 0.5, 0.3333, 0.1697], ["Si", 0.6667, 0.6667, 0.1697], ["Si", 0.8333, 0.0, 0.1697], ["Si", 0.6667, 0.1667, 0.1697], ["Si", 0.8333, 0.5, 0.1697], ["Si", 0.0, 0.8333, 0.1697], ["Si", 0.0, 0.3333, 0.1697], ["C", 1.0, 0.5, 0.1837], ["C", 0.1667, 0.8333, 0.1837], ["C", 0.0, 0.0, 0.1837], ["C", 0.1667, 0.3333, 0.1837], ["C", 0.3333, 0.6667, 0.1837], ["C", 0.3333, 0.1667, 0.1837], ["C", 0.5, 0.5, 0.1837], ["C", 0.6667, 0.8333, 0.1837], ["C", 0.5, 1.0, 0.1837], ["C", 0.6667, 0.3333, 0.1837], ["C", 0.8333, 0.6667, 0.1837], ["C", 0.8333, 0.1667, 0.1837], ["Si", 1.0, 0.5, 0.2263], ["Si", 0.1667, 0.8333, 0.2263], ["Si", 0.0, 0.0, 0.2263], ["Si", 0.1667, 0.3333, 0.2263], ["Si", 0.3333, 0.6667, 0.2263], ["Si", 0.3333, 0.1667, 0.2263], ["Si", 0.5, 0.5, 0.2263], ["Si", 0.6667, 0.8333, 0.2263], ["Si", 0.5, 1.0, 0.2263], ["Si", 0.6667, 0.3333, 0.2263], ["Si", 0.8333, 0.6667, 0.2263], ["Si", 0.8333, 0.1667, 0.2263], ["C", 0.1667, 0.6667, 0.2405], ["C", 0.3333, 0.0, 0.2405], ["C", 0.1667, 0.1667, 0.2405], ["C", 0.3333, 0.5, 0.2405], ["C", 0.5, 0.8333, 0.2405], ["C", 0.5, 0.3333, 0.2405], ["C", 0.6667, 0.6667, 0.2405], ["C", 0.8333, 0.0, 0.2405], ["C", 0.6667, 0.1667, 0.2405], ["C", 0.8333, 0.5, 0.2405], ["C", 0.0, 0.8333, 0.2405], ["C", 0.0, 0.3333, 0.2405], ["H", 0.1667, 0.6667, 0.2645], ["H", 0.3333, 0.0, 0.2645], ["H", 0.1667, 0.1667, 0.2645], ["H", 0.3333, 0.5, 0.2645], ["H", 0.5, 0.8333, 0.2645], ["H", 0.5, 0.3333, 0.2645], ["H", 0.6667, 0.6667, 0.2645], ["H", 0.8333, 0.0, 0.2645], ["H", 0.6667, 0.1667, 0.2645], ["H", 0.8333, 0.5, 0.2645], ["H", 0.0, 0.8333, 0.2645], ["H", 0.0, 0.3333, 0.2645], ["O", 0.9457, 0.7997, 0.9132], ["O", 0.3332, 0.3807, 0.7621], ["O", 0.4767, 0.5894, 0.8541], ["Ga", 0.9, 0.7351, 0.819], ["Ti", 0.2236, 0.9086, 0.7892], ["Ti", 0.8461, 0.8681, 0.6811], ["O", 0.8059, 0.6615, 0.783], ["O", 0.5684, 0.9661, 0.7529], ["Ti", 0.6785, 0.0451, 0.9401], ["Ga", 0.4805, 0.0465, 0.7295], ["Ti", 0.9789, 0.6642, 0.6845], ["O", 0.2473, 0.9428, 0.9038], ["O", 0.9916, 0.5001, 0.9636], ["O", 0.9475, 0.9283, 0.8187], ["O", 0.4938, 0.5171, 0.6522], ["O", 0.7807, 0.1469, 0.8051], ["O", 0.5168, 0.183, 0.8587], ["O", 0.3374, 0.6686, 0.652], ["O", 0.8159, 0.65, 0.8549], ["Ti", 0.9672, 0.0197, 0.7817], ["Ti", 0.975, 0.1433, 0.9016], ["O", 0.9955, 0.1725, 0.7541], ["N", 0.5011, 0.356, 0.7031], ["Ga", 0.4313, 0.7231, 0.8393], ["Ga", 0.2673, 0.7894, 0.8942], ["Ti", 0.6697, 0.0413, 0.6798], ["O", 0.333, 0.5073, 0.6974], ["O", 0.3416, 0.6655, 0.9632], ["O", 0.9763, 0.1532, 0.8597], ["O", 0.8212, 0.1693, 0.9643], ["N", 0.5686, 0.403, 0.8993], ["O", 0.0307, 0.4415, 0.8191], ["Ti", 0.1062, 0.583, 0.7908], ["Ti", 0.7843, 0.6193, 0.8938], ["Ti", 0.4348, 0.3042, 0.7441], ["O", 0.8055, 0.1522, 0.6516], ["O", 0.5134, 0.6811, 0.7524], ["N", 0.6409, 0.1661, 0.7038], ["Ti", 0.1375, 0.3225, 0.7384], ["Ga", 0.3587, 0.561, 0.7743], ["O", 0.5168, 0.9967, 0.9632], ["O", 0.8437, 0.4841, 0.9033], ["O", 0.1588, 0.856, 0.962], ["O", 0.1749, 0.8268, 0.652], ["N", 0.8384, 0.5368, 0.709], ["Ti", 0.3329, 0.3179, 0.6815], ["O", 0.8015, 0.9924, 0.916], ["O", 0.6463, 0.1474, 0.9117], ["O", 0.115, 0.1046, 0.9092], ["Ti", 0.1752, 0.0077, 0.7238], ["O", 0.0964, 0.1901, 0.8058], ["O", 0.0459, 0.3545, 0.7052], ["O", 0.5019, 0.8364, 0.6971], ["O", 0.3077, 0.6276, 0.8068], ["Ti", 0.644, 0.844, 0.7366], ["O", 0.3292, 0.1923, 0.6523], ["Ti", 0.8012, 0.5385, 0.7556], ["O", 0.2249, 0.0165, 0.8309], ["O", 0.9928, 0.3138, 0.9122], ["N", 0.2179, 0.1974, 0.7142], ["O", 0.3495, 0.1857, 0.9597], ["Ti", 0.6014, 0.9948, 0.7954], ["O", 0.6758, 0.6941, 0.9109], ["O", 0.6652, 0.7146, 0.7027], ["Ti", 0.1225, 0.9493, 0.9297], ["O", 0.6188, 0.3785, 0.758], ["O", 0.6676, 0.8273, 0.652], ["O", 0.9989, 0.8504, 0.7021], ["Ti", 0.6577, 0.2793, 0.8843], ["Ti", 0.4211, 0.4356, 0.8772], ["O", 0.8541, 0.6873, 0.654], ["O", 0.6695, 0.8534, 0.9635], ["O", 0.0955, 0.9631, 0.7646], ["O", 0.1565, 0.6183, 0.9104], ["Ti", 0.9108, 0.2614, 0.8336], ["O", 0.2324, 0.7864, 0.7659], ["O", 0.3286, 0.4722, 0.9079], ["O", 0.3686, 0.1076, 0.7528], ["O", 0.7879, 0.9088, 0.7633], ["O", 0.6722, 0.3477, 0.6524], ["O", 0.9372, 0.5059, 0.7687], ["O", 0.7944, 0.9852, 0.7015], ["O", 0.6606, 0.3428, 0.963], ["Ti", 0.1311, 0.1234, 0.8392], ["O", 0.4836, 0.4887, 0.963], ["O", 0.1707, 0.3475, 0.9635], ["O", 0.8069, 0.6807, 0.9639], ["O", 0.5877, 0.85, 0.8153], ["Ga", 0.3834, 0.0046, 0.8463], ["O", 0.0076, 0.5107, 0.6532], ["Ti", 0.5024, 0.6622, 0.6803], ["Ti", 0.1509, 0.4883, 0.6796], ["Ti", 0.3242, 0.5012, 0.9466], ["O", 0.1581, 0.661, 0.6965], ["O", 0.9706, 0.9881, 0.6519], ["Ti", 0.7976, 0.8164, 0.9386], ["O", 0.9839, 0.9788, 0.9616], ["O", 0.1713, 0.4928, 0.7589], ["O", 0.8047, 0.2967, 0.8585], ["O", 0.4296, 0.9947, 0.8045], ["O", 0.4958, 0.9862, 0.6523], ["O", 0.1773, 0.3519, 0.6525], ["O", 0.2837, 0.2818, 0.8564], ["Ga", 0.5163, 0.3415, 0.9407], ["Ti", 0.3193, 0.8347, 0.6798], ["N", 0.3077, 0.9575, 0.7056], ["Ti", 0.9889, 0.4747, 0.9234], ["Ti", 0.672, 0.3551, 0.6933], ["N", 0.3793, 0.8383, 0.8615], ["O", 0.0772, 0.7384, 0.8103]]}, "structure_after_r2scan": {"lattice_angstrom": [[9.228, 5.328, 0.0], [-9.228, 5.328, 0.0], [0.0, 0.0, 44.506]], "sites_fractional": [["Si", 0.0004, 0.4998, 0.6163], ["Si", 0.1685, 0.8324, 0.6155], ["Si", 0.9971, 0.9984, 0.6155], ["Si", 0.1674, 0.3338, 0.6158], ["Si", 0.3342, 0.6647, 0.6149], ["Si", 0.3327, 0.1688, 0.6161], ["Si", 0.5003, 0.5009, 0.6154], ["Si", 0.6674, 0.8316, 0.6149], ["Si", 0.4997, 0.9979, 0.6156], ["Si", 0.6671, 0.3342, 0.616], ["Si", 0.8373, 0.6685, 0.6168], ["Si", 0.8295, 0.1635, 0.6156], ["C", 0.1672, 0.6652, 0.6015], ["C", 0.3341, 0.0013, 0.6024], ["C", 0.1647, 0.1658, 0.6022], ["C", 0.3336, 0.4991, 0.601], ["C", 0.5005, 0.832, 0.6014], ["C", 0.5005, 0.3341, 0.602], ["C", 0.6693, 0.6659, 0.602], ["C", 0.832, 0.9992, 0.6012], ["C", 0.6648, 0.1664, 0.6018], ["C", 0.8347, 0.501, 0.6025], ["C", 0.0021, 0.8338, 0.602], ["C", 0.9986, 0.3319, 0.6027], ["Si", 0.1666, 0.6661, 0.5592], ["Si", 0.3335, 0.0004, 0.5595], ["Si", 0.166, 0.1664, 0.5594], ["Si", 0.3333, 0.4998, 0.559], ["Si", 0.5001, 0.833, 0.5591], ["Si", 0.5001, 0.3335, 0.5594], ["Si", 0.6674, 0.6663, 0.5593], ["Si", 0.833, 0.9998, 0.559], ["Si", 0.666, 0.1665, 0.5593], ["Si", 0.8337, 0.5005, 0.5596], ["Si", 0.0003, 0.8332, 0.5594], ["Si", 0.9997, 0.333, 0.5596], ["C", 0.1667, 0.5, 0.5451], ["C", 0.3333, 0.8333, 0.5451], ["C", 0.1667, 1.0, 0.5451], ["C", 0.3333, 0.3333, 0.5451], ["C", 0.5, 0.6667, 0.5451], ["C", 0.5, 0.1667, 0.5451], ["C", 0.6667, 0.5, 0.5451], ["C", 0.8333, 0.8333, 0.5451], ["C", 0.6667, 1.0, 0.5451], ["C", 0.8333, 0.3333, 0.5451], ["C", 0.0, 0.6667, 0.5451], ["C", 0.0, 0.1667, 0.5451], ["Si", 0.1667, 0.5, 0.5026], ["Si", 0.3333, 0.8333, 0.5026], ["Si", 0.1667, 1.0, 0.5026], ["Si", 0.3333, 0.3333, 0.5026], ["Si", 0.5, 0.6667, 0.5026], ["Si", 0.5, 0.1667, 0.5026], ["Si", 0.6667, 0.5, 0.5026], ["Si", 0.8333, 0.8333, 0.5026], ["Si", 0.6667, 1.0, 0.5026], ["Si", 0.8333, 0.3333, 0.5026], ["Si", 0.0, 0.6667, 0.5026], ["Si", 0.0, 0.1667, 0.5026], ["C", 0.1667, 0.6667, 0.4884], ["C", 0.3333, 0.0, 0.4884], ["C", 0.1667, 0.1667, 0.4884], ["C", 0.3333, 0.5, 0.4884], ["C", 0.5, 0.8333, 0.4884], ["C", 0.5, 0.3333, 0.4884], ["C", 0.6667, 0.6667, 0.4884], ["C", 0.8333, 0.0, 0.4884], ["C", 0.6667, 0.1667, 0.4884], ["C", 0.8333, 0.5, 0.4884], ["C", 0.0, 0.8333, 0.4884], ["C", 0.0, 0.3333, 0.4884], ["Si", 0.1667, 0.6667, 0.446], ["Si", 0.3333, 0.0, 0.446], ["Si", 0.1667, 0.1667, 0.446], ["Si", 0.3333, 0.5, 0.446], ["Si", 0.5, 0.8333, 0.446], ["Si", 0.5, 0.3333, 0.446], ["Si", 0.6667, 0.6667, 0.446], ["Si", 0.8333, 0.0, 0.446], ["Si", 0.6667, 0.1667, 0.446], ["Si", 0.8333, 0.5, 0.446], ["Si", 0.0, 0.8333, 0.446], ["Si", 0.0, 0.3333, 0.446], ["C", 1.0, 0.5, 0.432], ["C", 0.1667, 0.8333, 0.432], ["C", 0.0, 0.0, 0.432], ["C", 0.1667, 0.3333, 0.432], ["C", 0.3333, 0.6667, 0.432], ["C", 0.3333, 0.1667, 0.432], ["C", 0.5, 0.5, 0.432], ["C", 0.6667, 0.8333, 0.432], ["C", 0.5, 1.0, 0.432], ["C", 0.6667, 0.3333, 0.432], ["C", 0.8333, 0.6667, 0.432], ["C", 0.8333, 0.1667, 0.432], ["Si", 1.0, 0.5, 0.3895], ["Si", 0.1667, 0.8333, 0.3895], ["Si", 0.0, 0.0, 0.3895], ["Si", 0.1667, 0.3333, 0.3895], ["Si", 0.3333, 0.6667, 0.3895], ["Si", 0.3333, 0.1667, 0.3895], ["Si", 0.5, 0.5, 0.3895], ["Si", 0.6667, 0.8333, 0.3895], ["Si", 0.5, 1.0, 0.3895], ["Si", 0.6667, 0.3333, 0.3895], ["Si", 0.8333, 0.6667, 0.3895], ["Si", 0.8333, 0.1667, 0.3895], ["C", 0.1667, 0.6667, 0.3753], ["C", 0.3333, 0.0, 0.3753], ["C", 0.1667, 0.1667, 0.3753], ["C", 0.3333, 0.5, 0.3753], ["C", 0.5, 0.8333, 0.3753], ["C", 0.5, 0.3333, 0.3753], ["C", 0.6667, 0.6667, 0.3753], ["C", 0.8333, 0.0, 0.3753], ["C", 0.6667, 0.1667, 0.3753], ["C", 0.8333, 0.5, 0.3753], ["C", 0.0, 0.8333, 0.3753], ["C", 0.0, 0.3333, 0.3753], ["H", 0.1667, 0.6667, 0.3512], ["H", 0.3333, 0.0, 0.3512], ["H", 0.1667, 0.1667, 0.3512], ["H", 0.3333, 0.5, 0.3512], ["H", 0.5, 0.8333, 0.3512], ["H", 0.5, 0.3333, 0.3512], ["H", 0.6667, 0.6667, 0.3512], ["H", 0.8333, 0.0, 0.3512], ["H", 0.6667, 0.1667, 0.3512], ["H", 0.8333, 0.5, 0.3512], ["H", 0.0, 0.8333, 0.3512], ["H", 0.0, 0.3333, 0.3512], ["Si", 0.998, 0.5001, 0.0002], ["Si", 0.1648, 0.8353, 0.999], ["Si", 0.9974, 0.995, 0.9982], ["Si", 0.1648, 0.3338, 0.0007], ["Si", 0.3355, 0.6688, 0.0007], ["Si", 0.337, 0.1695, 0.997], ["Si", 0.4969, 0.4986, 0.0007], ["Si", 0.6653, 0.835, 0.0009], ["Si", 0.5018, 0.0, 1.0], ["Si", 0.6663, 0.3354, 0.9995], ["Si", 0.8297, 0.6671, 0.0006], ["Si", 0.832, 0.1672, 0.0016], ["C", 0.1668, 0.6682, 0.013], ["C", 0.3342, 0.0017, 0.0125], ["C", 0.1661, 0.165, 0.0118], ["C", 0.3319, 0.4999, 0.0147], ["C", 0.4998, 0.8341, 0.0148], ["C", 0.4991, 0.3338, 0.0139], ["C", 0.6624, 0.6664, 0.0143], ["C", 0.8343, 0.0004, 0.0141], ["C", 0.6659, 0.1685, 0.0144], ["C", 0.8327, 0.5013, 0.014], ["C", 0.9984, 0.8322, 0.0143], ["C", 0.9992, 0.3338, 0.0143], ["Si", 0.1666, 0.6672, 0.0561], ["Si", 0.3336, 0.0007, 0.0557], ["Si", 0.1666, 0.1658, 0.0555], ["Si", 0.3333, 0.4999, 0.0568], ["Si", 0.5, 0.8334, 0.0568], ["Si", 0.4995, 0.333, 0.0563], ["Si", 0.6655, 0.6664, 0.0566], ["Si", 0.8339, 0.9998, 0.0565], ["Si", 0.6661, 0.167, 0.0565], ["Si", 0.8332, 0.5003, 0.0564], ["Si", 0.9998, 0.8332, 0.0563], ["Si", 0.9998, 0.3333, 0.0567], ["C", 0.1667, 0.5, 0.0706], ["C", 0.3333, 0.8333, 0.0706], ["C", 0.1667, 1.0, 0.0706], ["C", 0.3333, 0.3333, 0.0706], ["C", 0.5, 0.6667, 0.0706], ["C", 0.5, 0.1667, 0.0706], ["C", 0.6667, 0.5, 0.0706], ["C", 0.8333, 0.8333, 0.0706], ["C", 0.6667, 1.0, 0.0706], ["C", 0.8333, 0.3333, 0.0706], ["C", 0.0, 0.6667, 0.0706], ["C", 0.0, 0.1667, 0.0706], ["Si", 0.1667, 0.5, 0.1131], ["Si", 0.3333, 0.8333, 0.1131], ["Si", 0.1667, 1.0, 0.1131], ["Si", 0.3333, 0.3333, 0.1131], ["Si", 0.5, 0.6667, 0.1131], ["Si", 0.5, 0.1667, 0.1131], ["Si", 0.6667, 0.5, 0.1131], ["Si", 0.8333, 0.8333, 0.1131], ["Si", 0.6667, 1.0, 0.1131], ["Si", 0.8333, 0.3333, 0.1131], ["Si", 0.0, 0.6667, 0.1131], ["Si", 0.0, 0.1667, 0.1131], ["C", 0.1667, 0.6667, 0.1273], ["C", 0.3333, 0.0, 0.1273], ["C", 0.1667, 0.1667, 0.1273], ["C", 0.3333, 0.5, 0.1273], ["C", 0.5, 0.8333, 0.1273], ["C", 0.5, 0.3333, 0.1273], ["C", 0.6667, 0.6667, 0.1273], ["C", 0.8333, 0.0, 0.1273], ["C", 0.6667, 0.1667, 0.1273], ["C", 0.8333, 0.5, 0.1273], ["C", 0.0, 0.8333, 0.1273], ["C", 0.0, 0.3333, 0.1273], ["Si", 0.1667, 0.6667, 0.1697], ["Si", 0.3333, 0.0, 0.1697], ["Si", 0.1667, 0.1667, 0.1697], ["Si", 0.3333, 0.5, 0.1697], ["Si", 0.5, 0.8333, 0.1697], ["Si", 0.5, 0.3333, 0.1697], ["Si", 0.6667, 0.6667, 0.1697], ["Si", 0.8333, 0.0, 0.1697], ["Si", 0.6667, 0.1667, 0.1697], ["Si", 0.8333, 0.5, 0.1697], ["Si", 0.0, 0.8333, 0.1697], ["Si", 0.0, 0.3333, 0.1697], ["C", 1.0, 0.5, 0.1837], ["C", 0.1667, 0.8333, 0.1837], ["C", 0.0, 0.0, 0.1837], ["C", 0.1667, 0.3333, 0.1837], ["C", 0.3333, 0.6667, 0.1837], ["C", 0.3333, 0.1667, 0.1837], ["C", 0.5, 0.5, 0.1837], ["C", 0.6667, 0.8333, 0.1837], ["C", 0.5, 1.0, 0.1837], ["C", 0.6667, 0.3333, 0.1837], ["C", 0.8333, 0.6667, 0.1837], ["C", 0.8333, 0.1667, 0.1837], ["Si", 1.0, 0.5, 0.2263], ["Si", 0.1667, 0.8333, 0.2263], ["Si", 0.0, 0.0, 0.2263], ["Si", 0.1667, 0.3333, 0.2263], ["Si", 0.3333, 0.6667, 0.2263], ["Si", 0.3333, 0.1667, 0.2263], ["Si", 0.5, 0.5, 0.2263], ["Si", 0.6667, 0.8333, 0.2263], ["Si", 0.5, 1.0, 0.2263], ["Si", 0.6667, 0.3333, 0.2263], ["Si", 0.8333, 0.6667, 0.2263], ["Si", 0.8333, 0.1667, 0.2263], ["C", 0.1667, 0.6667, 0.2405], ["C", 0.3333, 0.0, 0.2405], ["C", 0.1667, 0.1667, 0.2405], ["C", 0.3333, 0.5, 0.2405], ["C", 0.5, 0.8333, 0.2405], ["C", 0.5, 0.3333, 0.2405], ["C", 0.6667, 0.6667, 0.2405], ["C", 0.8333, 0.0, 0.2405], ["C", 0.6667, 0.1667, 0.2405], ["C", 0.8333, 0.5, 0.2405], ["C", 0.0, 0.8333, 0.2405], ["C", 0.0, 0.3333, 0.2405], ["H", 0.1667, 0.6667, 0.2645], ["H", 0.3333, 0.0, 0.2645], ["H", 0.1667, 0.1667, 0.2645], ["H", 0.3333, 0.5, 0.2645], ["H", 0.5, 0.8333, 0.2645], ["H", 0.5, 0.3333, 0.2645], ["H", 0.6667, 0.6667, 0.2645], ["H", 0.8333, 0.0, 0.2645], ["H", 0.6667, 0.1667, 0.2645], ["H", 0.8333, 0.5, 0.2645], ["H", 0.0, 0.8333, 0.2645], ["H", 0.0, 0.3333, 0.2645], ["O", 0.9499, 0.7855, 0.9137], ["O", 0.344, 0.3689, 0.762], ["O", 0.4856, 0.5695, 0.854], ["Ga", 0.9085, 0.7159, 0.8184], ["Ti", 0.2369, 0.8951, 0.7886], ["Ti", 0.8504, 0.8589, 0.6803], ["O", 0.8164, 0.6431, 0.782], ["O", 0.5772, 0.9541, 0.7533], ["Ti", 0.683, 0.0337, 0.9412], ["Ga", 0.4854, 0.0321, 0.7306], ["Ti", 0.981, 0.6512, 0.6839], ["O", 0.2443, 0.9112, 0.9042], ["O", 0.9912, 0.4921, 0.9637], ["O", 0.9544, 0.909, 0.8184], ["O", 0.4948, 0.5088, 0.6524], ["O", 0.7889, 0.128, 0.8058], ["O", 0.517, 0.1578, 0.8607], ["O", 0.3378, 0.6623, 0.6523], ["O", 0.8248, 0.6343, 0.8546], ["Ti", 0.9761, 0.0014, 0.7814], ["Ti", 0.9799, 0.1269, 0.901], ["O", 0.0036, 0.1579, 0.7548], ["N", 0.5054, 0.3476, 0.7037], ["Ga", 0.4396, 0.7029, 0.8397], ["Ga", 0.2747, 0.7631, 0.8961], ["Ti", 0.6728, 0.0314, 0.6797], ["O", 0.3369, 0.4994, 0.6977], ["O", 0.3516, 0.6657, 0.9639], ["O", 0.9847, 0.1372, 0.8589], ["O", 0.8243, 0.1628, 0.9646], ["N", 0.582, 0.3939, 0.8997], ["O", 0.0411, 0.4237, 0.8203], ["Ti", 0.1135, 0.5635, 0.7918], ["Ti", 0.791, 0.6069, 0.8937], ["Ti", 0.4417, 0.2884, 0.7445], ["O", 0.8072, 0.1474, 0.6521], ["O", 0.5209, 0.6715, 0.7525], ["N", 0.6439, 0.1546, 0.7047], ["Ti", 0.1426, 0.3071, 0.7382], ["Ga", 0.3664, 0.5483, 0.7738], ["O", 0.5229, 0.9944, 0.9636], ["O", 0.8629, 0.4795, 0.9034], ["O", 0.1597, 0.8458, 0.9626], ["O", 0.1769, 0.8232, 0.6523], ["N", 0.844, 0.5223, 0.709], ["Ti", 0.3388, 0.3113, 0.6816], ["O", 0.8071, 0.9814, 0.9158], ["O", 0.6552, 0.1389, 0.9123], ["O", 0.12, 0.0886, 0.9089], ["Ti", 0.1763, 0.9944, 0.7231], ["O", 0.1117, 0.1686, 0.805], ["O", 0.0513, 0.3474, 0.7061], ["O", 0.5032, 0.8278, 0.6971], ["O", 0.3153, 0.61, 0.8072], ["Ti", 0.6522, 0.8334, 0.7363], ["O", 0.3308, 0.1855, 0.6526], ["Ti", 0.8101, 0.516, 0.7555], ["O", 0.2296, 0.9903, 0.8312], ["O", 0.995, 0.2961, 0.9129], ["N", 0.2228, 0.1869, 0.7142], ["O", 0.3521, 0.1814, 0.9599], ["Ti", 0.6106, 0.9759, 0.7959], ["O", 0.6827, 0.6818, 0.9107], ["O", 0.6673, 0.7036, 0.7022], ["Ti", 0.1252, 0.9326, 0.9297], ["O", 0.6262, 0.3578, 0.7579], ["O", 0.6681, 0.8237, 0.6522], ["O", 0.0006, 0.8404, 0.7019], ["Ti", 0.6616, 0.2642, 0.8847], ["Ti", 0.4294, 0.4138, 0.8765], ["O", 0.8532, 0.6814, 0.6542], ["O", 0.6736, 0.8483, 0.9635], ["O", 0.1006, 0.942, 0.7638], ["O", 0.1862, 0.5917, 0.915], ["Ti", 0.9158, 0.2441, 0.8345], ["O", 0.2468, 0.7718, 0.7663], ["O", 0.336, 0.4416, 0.9074], ["O", 0.3722, 0.0907, 0.7545], ["O", 0.7937, 0.895, 0.7638], ["O", 0.6728, 0.3413, 0.6526], ["O", 0.9416, 0.4807, 0.77], ["O", 0.7969, 0.9744, 0.7016], ["O", 0.6624, 0.342, 0.9633], ["Ti", 0.1385, 0.101, 0.839], ["O", 0.4772, 0.4848, 0.9624], ["O", 0.1729, 0.3524, 0.9635], ["O", 0.808, 0.6744, 0.9645], ["O", 0.597, 0.8325, 0.8163], ["Ga", 0.3867, 0.9791, 0.8475], ["O", 0.007, 0.5053, 0.6536], ["Ti", 0.5049, 0.6558, 0.6801], ["Ti", 0.1535, 0.4802, 0.6799], ["Ti", 0.3174, 0.5009, 0.9439], ["O", 0.1609, 0.6539, 0.6965], ["O", 0.9739, 0.9842, 0.6521], ["Ti", 0.8005, 0.8065, 0.9388], ["O", 0.9865, 0.9711, 0.9614], ["O", 0.1781, 0.4766, 0.7595], ["O", 0.8117, 0.281, 0.8592], ["O", 0.4394, 0.9753, 0.8057], ["O", 0.4962, 0.9806, 0.6527], ["O", 0.1771, 0.3464, 0.6527], ["O", 0.2918, 0.2562, 0.856], ["Ga", 0.5174, 0.3404, 0.9414], ["Ti", 0.3226, 0.8301, 0.6789], ["N", 0.313, 0.9498, 0.7062], ["Ti", 0.9976, 0.4595, 0.9244], ["Ti", 0.6735, 0.343, 0.6933], ["N", 0.3824, 0.8122, 0.8627], ["O", 0.0855, 0.7192, 0.8096]]}, "definitions": "The barrier for holes is the channel's valence edge less the insulator's, and that for electrons is the insulator's conduction edge less the channel's. By our own rule, the glass's valence edge passes over one filled level for every 20 anions, which in oxides usually puts it 0.2 to 0.7 eV under the highest, and with nitrogen can put it further. Its conduction edge passes over up to as many empty levels that are spread over fewer than ten atoms.", "run_times": ["r²SCAN and HSE06 on the channel's crystal (8 atoms): 8 s on 16 vCPUs (Intel Xeon).", "melt, quench and vibrations of the glass with PET-MAD, 6 runs (112 atoms): 2,235 to 2,760 s each on 4 vCPUs (AMD EPYC).", "r²SCAN relaxation of the glass in the DFT code, 6 runs (112 atoms): 263 to 817 s each on 16 vCPUs (Intel Xeon).", "levels of the glass in the DFT code, once with HSE06 and twice with dielectric-dependent PBE0, 6 runs (112 atoms): 540 to 1,491 s each on 16 vCPUs (Intel Xeon).", "melt and quench of the insulator on the channel with PET-MAD, 10 runs (278 atoms): 1,010 to 2,592 s each on 16 vCPUs (AMD EPYC).", "r²SCAN relaxation of the stack in the DFT code, 10 runs (374 atoms): 169 to 728 s each on 16 vCPUs (Intel Xeon)."]}